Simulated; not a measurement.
{"formula": "Cs2WBr4F2", "space_group": "C2/m", "property": "relaxed structure and formation energy", "method": {"name": "r²SCAN+U+rVV10 (U = 3 eV on W)", "program": "dft", "known_error": "On oxides and halides with a U in our tests, it missed measured formation enthalpies by 0.03 eV per atom and volumes by 2% on average. Its competing phases and elements may have used any of our builds. Put on one zero, their energies agreed within 0.13 meV per atom in nine of ten, but about one magnetic run in fifty ended in another state."}, "notes": ["The values with spin–orbit coupling rest on a further run, with no atom moved and the spins started along c. All the others leave it out.", "The hull is built from a list of measured and predicted phases of these elements, in the same method. Most of those were relaxed by a learned potential and then loosely by DFT, which in a few left the potential's cell as it was.", "The energies of the metals with a U, and of O₂, F₂ and Cl₂, each have a shift that is fitted to measured formation enthalpies.", "In our tests on fluorides of Cr and Co, the method favoured the metal's higher valence by about 0.2 eV per metal atom, which bears on the energy above the hull.", "The formation energy is relative to bcc Cs, W's fitted energy, solid Br₂ and F₂'s fitted energy.", "Our list of phases has no other structure of this formula, so none was compared.", "Its gap is called direct or indirect in the zone of the magnetic cell, which is twice as large as the crystal's primitive cell and folds its bands.", "The formation energy isn't corrected for spin–orbit coupling.", "The magnetic orders were compared without spin–orbit coupling, which is strong on W, and can change which is lowest.", "r²SCAN+U+rVV10 can choose the wrong magnetic order, or give one to a crystal that really has none."], "caution": "Some of these results are doubtful; see the notes after them.", "structure": {"cell": {"a": 12.128, "b": 7.496, "c": 6.056, "beta": 103.25}, "sites": [["Cs", "4i", 0.3286, 0, 0.6623], ["W", "2a", 0, 0, 0], ["Br", "8j", 0.0948, 0.2434, 0.8083], ["F", "4i", 0.1307, 0, 0.2544]], "relaxed_in": "r²SCAN+U+rVV10 (U = 3 eV on W)", "before_relaxation": {"source": "a calculated one from the Alexandria database", "space_group": "C2/m", "cell": {"a": 12.504, "b": 7.866, "c": 6.353, "beta": 104.82}, "sites": [["Cs", "4i", 0.3246, 0, 0.672], ["W", "2a", 0, 0, 0], ["Br", "8j", 0.0908, 0.2372, 0.8145], ["F", "4i", 0.1327, 0, 0.2522]]}}, "values": {"formation_energy_eV_per_atom": -1.877, "energy_above_hull_meV_per_atom": 27, "band_gap_eV": 1.94, "gap_is_direct": false, "least_direct_gap_eV": 2.02, "density_g_per_cm3": 5.0, "volume_Å3_per_atom": 29.77, "magnetic_order": "antiferromagnetic", "kind_of_order_is_decided_in_this_method": true, "net_moment_μB_per_formula_unit": 0.0, "band_gap_with_spin_orbit_eV": 1.91, "dimensions_of_bonding": 3, "is_polar": false, "nearest_neighbours_Å": {"W–F": 1.94, "W–Br": 2.57, "Cs–F": 3.02}, "neighbours": {"Cs": "3 F (1 at 3.02 and 2 at 3.80 Å) and 8 Br at 3.65 to 3.73 Å", "W": "2 F at 1.94 Å (180° apart) and 4 Br at 2.57 Å [WF₂Br₄ octahedron]", "Br": "1 W at 2.57 Å and 4 Cs at 3.65 to 3.73 Å", "F": "1 W at 1.94 Å and 3 Cs (1 at 3.02 and 2 at 3.80 Å)"}, "lowest_mixture_of_other_formulas": [{"formula": "Cs2WBr6", "space_group": "Fm-3m", "share_of_atoms": 0.667, "formation_energy_eV_per_atom": -1.351, "structure_is_from": "the Materials Project"}, {"formula": "Cs2WF6", "space_group": "P-3m1", "share_of_atoms": 0.333, "formation_energy_eV_per_atom": -3.011, "structure_is_from": "our own calculations"}], "energy_above_that_mixture_meV_per_atom": 27}, "notes_on_the_results": {"notes": ["DFT reaches this structure both by itself and after a learned potential has taken the relaxation's first steps. No distortion of lower symmetry was looked for, except any that an order of spins or orbitals brings, so the crystal may be unstable against one.", "Occupations of the d shells' natural orbitals, out of 1 for each spin, with U = 3 eV on W: W, majority 0.99 × 2, 0.41, 0.32, 0.22 and minority 0.37, 0.29, 0.17, 0.15, 0.13.", "The electrons with a U may settle in several states, and this is the lowest that a search found in this cell.", "The gap in r²SCAN+U+rVV10 may be too narrow, but a U on Mo or W can also open a gap in a crystal that is really a metal."]}, "run_times": {"relaxation_and_ground_state": ["The learned potential PET-MAD, first guess at the structure, which DFT may not use (9 atoms): 15 s on 4 vCPUs (AMD EPYC).", "r²SCAN+U+rVV10 single point, 10 runs (9 atoms): from 5 s (36 k-points, light settings) to 22 s (32 k-points, spin-polarised) on 4 vCPUs, summing to 2.0 min.", "r²SCAN+U+rVV10 single point, 9 runs (spin-polarised): from 5 s (18 atoms, 12 k-points, light settings) to 16 s (18 atoms, 90 k-points) on 16 vCPUs, summing to 81 s.", "r²SCAN+U+rVV10 search for the lowest filling of the orbitals, 3 runs (spin-polarised, light settings): from 25 s (18 atoms, 6 k-points) to 6.6 min (9 atoms, 9 k-points) on 4 vCPUs, summing to 9.9 min.", "r²SCAN+U+rVV10 relaxation, 3 runs (9 atoms): from 8 s (36 k-points, spin-polarised, 6 steps) to 16 s (24 k-points, spin-polarised, 5 steps) on 16 vCPUs, summing to 33 s.", "r²SCAN+U+rVV10 single point with band energies, 4 runs (18 atoms, spin-polarised): from 9 s (12 k-points, bands at 12 k-points) to 53 s (90 k-points, bands at 86 k-points) on 16 vCPUs, summing to 1.7 min.", "r²SCAN+U+rVV10+SOC single point with band energies (18 atoms, 12 k-points, bands at 12 k-points): 19 s on 16 vCPUs (AMD EPYC).", "Together these used 1.9 vCPU-hours."]}}